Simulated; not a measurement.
{"formula": "Ba2Mn(AsO4)2", "space_group": "P-1", "property": "magnetic ordering temperature, exchange couplings and magnons", "method": {"name": "r²SCAN+U (U = 1.7 eV on Mn) fit to collinear orders' energies, with a classical Monte Carlo", "program": "The DFT code and UppASD 6.0.2", "known_error": "On oxides and fluorides with a U it was mostly too low, and came within a quarter of the measured ordering temperature for 7 of 9 in our first test but only 1 of 11 in a second, where it gave 0.1 to 2 times the measured one, and it was far too high for a ferromagnetic iodide."}, "notes": ["The couplings are from the energies of collinear orders, with the relaxed crystal held. 14 runs were made, in cells of up to 26 atoms. The k-meshes have 24 to 36 points.", "They are fitted to E = −Σ J e·e over pairs of unit vectors, so a positive J favours parallel spins. There are 7 couplings, out to 9.3 Å, which take in those of longer bonds. The fit has no separate term for one bond within that reach, at 8.68 Å, so its coupling is either missing or taken in by others. They have as many terms as there are energies, so nothing tests the fit.", "The magnons are from linear spin-wave theory without anisotropy.", "The Curie–Weiss temperature is much rougher than an ordering temperature, and can have the wrong sign where couplings compete.", "A coupling's neighbours are the number of such pairs that an atom of its first site has, on average.", "With the same couplings, quantum spins S would have mean-field and Curie–Weiss temperatures (S + 1)/S times as large as these classical ones.", "With a U the couplings and magnons may still be too strong. Classical spins order too low, which can hide that in the temperature.", "The remaining notes are on the crystal's structure and ground state.", "In our tests on oxides of divalent Mn or Ni, the gap in r²SCAN with a U was mostly too narrow, by up to 1.8 eV.", "r²SCAN+U can choose the wrong magnetic order, or give one to a crystal that really has none."], "caution": "Some of these results are doubtful; see the notes after them.", "values": {"neel_temperature_K": 1.6, "mean_field_temperature_K": 7.1, "curie_weiss_temperature_K": -7.5, "model_keeps_the_order": true, "magnon_bandwidth_meV": 0.75, "fastest_magnon_speed_km_per_s": 0.59, "slowest_magnon_speed_km_per_s": 0.04, "mean_spins_with_what_they_induce_μB": {"Mn": 5.0}, "chief_couplings": [{"pair": "Mn–Mn", "distance_Å": 5.29, "neighbours": 2, "spins": "opposed", "J_meV": -0.89}, {"pair": "Mn–Mn", "distance_Å": 5.77, "neighbours": 2, "spins": "opposed", "J_meV": -0.05}, {"pair": "Mn–Mn", "distance_Å": 6.87, "neighbours": 2, "spins": "parallel", "J_meV": -0.02}, {"pair": "Mn–Mn", "distance_Å": 7.24, "neighbours": 2, "spins": "opposed", "J_meV": 0.0}, {"pair": "Mn–Mn", "distance_Å": 8.02, "neighbours": 2, "spins": "parallel", "J_meV": 0.0}, {"pair": "Mn–Mn", "distance_Å": 8.5, "neighbours": 2, "spins": "parallel", "J_meV": 0.0}, {"pair": "Mn–Mn", "distance_Å": 9.29, "neighbours": 2, "spins": "opposed", "J_meV": 0.0}]}, "structure": {"cell": {"a": 5.287, "b": 5.771, "c": 7.242, "alpha": 75.2, "beta": 83.93, "gamma": 76.63}, "sites": [["Ba", "2i", 0.2375, 0.518, 0.6932], ["Mn", "1a", 0, 0, 0], ["As", "2i", 0.3624, 0.106, 0.245], ["O", "2i", 0.1726, 0.2658, 0.0564], ["O", "2i", 0.2783, 0.2761, 0.4086], ["O", "2i", 0.2904, 0.825, 0.2999], ["O", "2i", 0.319, 0.8994, 0.8173]], "relaxed_in": "r²SCAN+U (U = 1.7 eV on Mn)", "starting_structure": "a calculated one from the Open Quantum Materials Database"}, "ground_state": {"method": "r²SCAN+U", "program": "dft", "energy_above_hull_meV_per_atom": 65, "magnetic_order": "antiferromagnetic"}, "notes_on_the_results": {"notes": ["All of one atom's couplings add up to: Mn +1.84 meV. In such a sum each counts as positive where it favours this order. In the model, parallel spins lie 1.9 meV per spin above this order, with the structure held.", "In the model this order is stable against every small turn, so no spiral, canting or other order lies lower.", "In one direction its order has next to no stiffness, since its layers or chains are hardly coupled or since couplings cancel, and a lone layer or chain of such spins never quite orders. So the Monte Carlo's figure is only an estimate: the temperature at which the order spreads across the finite sample that was simulated, or across one of its layers. Whether and where the real crystal orders would depend on its anisotropy and on quantum fluctuations, which are left out.", "The remaining notes are on the crystal's structure and ground state.", "Another structure of this formula, one from the Materials Project in space group P2_1/c, lies 59 meV per atom below the crystal."]}, "run_times": {"this_property": ["r²SCAN+U single point, 14 runs (26 atoms, spin-polarised): from 9 s (24 k-points) to 19 s (32 k-points) on 16 vCPUs (AMD EPYC), summing to 3.1 min.", "UppASD, classical Heisenberg Monte Carlo temperature scan with the model's ground state and spin waves (2 spins and 14 couplings per cell, supercells of some thousands of spins): 39 s on 16 vCPUs (AMD EPYC).", "Together these used 61 vCPU-minutes."]}}